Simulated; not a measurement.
{"formula": "Mg6Zn5In", "space_group": "P2/m", "property": "Bader charges", "method": {"name": "r²SCAN, with Bader's analysis of the density", "program": "our DFT code", "known_error": "In our tests on over 100 crystals, our DFT code's and VASP's mean charges of an element differed by 0.01 e in the median, and by about 0.3 e at most, in perchlorates, where our DFT code's match a calculation with all the electrons."}, "notes": ["Sites are numbered by element in the order of the structure's list, and are given only where an element's atoms differ by 0.05 e or more.", "A Bader charge is not an oxidation state: in a salt it's usually smaller, and in an alloy it also counts how the atoms share the space.", "Our own script averages the atoms' charges, and gives any maximum of the density on a bond between two like atoms of a non-metal or metalloid to those atoms.", "Electrons between the atoms, as in an electride, count as an atom's unless the density has a maximum there."], "values": {"mean_charges_e": {"Mg": 1.53, "Zn": -1.5, "In": -1.66}, "charges_of_unlike_sites_e": {"Zn1": -1.49, "Zn2": -1.68, "Zn3": -1.34}, "mean_basin_volumes_Å3": {"Mg": 6.6, "Zn": 28.9, "In": 35.6}}, "structure": {"cell": {"a": 4.557, "b": 7.053, "c": 7.178, "beta": 107.65}, "sites": [["Mg", "2i", 0, 0.2328, 0], ["Mg", "4o", 0.327, 0.2414, 0.6579], ["Zn", "1d", 0.5, 0, 0], ["Zn", "2m", 0.1693, 0, 0.3325], ["Zn", "2n", 0.1683, 0.5, 0.3334], ["In", "1e", 0.5, 0.5, 0]], "relaxed_in": "r²SCAN", "starting_structure": "a calculated one from the Alexandria database"}, "ground_state": {"method": "r²SCAN", "program": "our DFT code", "energy_above_hull_meV_per_atom": 79, "magnetic_order": "none"}, "run_times": {"this_property": ["Our DFT code, r²SCAN single point with Bader charges (12 atoms, 440 k-points): 17 s on 16 vCPUs (AMD EPYC)."]}}